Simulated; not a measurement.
{"formula": "HgCd2Te2Se", "space_group": "Cmc2_1", "property": "piezoelectric response", "method": {"name": "r²SCAN+rVV10, from the Berry phases and stresses of strained cells, the Born charges and the vibrations at Γ, at 0 K, with the response to a field in r²SCAN", "program": "dft", "known_error": "In our tests of r²SCAN on three crystals like wurtzite, d₃₃ was 2 to 20% from the measured one, and a soft crystal's coefficients, or those whose electrons' and atoms' parts largely cancel, can be much further off."}, "notes": ["The coefficients are the independent ones of one domain, in Voigt's notation, with x along a and y in the plane of a and b. e is for a held strain, and d for a free crystal.", "The values leave out spin–orbit coupling.", "The remaining notes are on the crystal's structure and ground state.", "Without spin–orbit coupling, a narrow gap in r²SCAN+rVV10 of a compound of Sb, Te, Hg or Tl can be too wide as well as too narrow.", "With spin–orbit coupling a gap in r²SCAN+rVV10 is usually too narrow, so it needn't be nearer the real one than the gap without."], "caution": "Some of these results are doubtful; see the notes after them.", "structure": {"cell": {"a": 13.528, "b": 7.801, "c": 7.404}, "sites": [["Hg", "4a", 0, 0.1631, 0], ["Cd", "8b", 0.158, 0.3232, 0.4751], ["Te", "8b", 0.1656, 0.3336, 0.8561], ["Se", "4a", 0, 0.1575, 0.361]], "relaxed_in": "r²SCAN+rVV10", "starting_structure": "a calculated one from the Alexandria database"}, "values": {"largest_longitudinal_e_C_per_m2": 0.18, "largest_longitudinal_d_pC_per_N": 5.6, "largest_shear_d_pC_per_N": 10.1, "size_of_hydrostatic_d_pC_per_N": 2.1, "largest_longitudinal_g_mV_m_per_N": 45.1, "largest_thickness_coupling_k2_percent": 0.3, "largest_shear_thickness_coupling_k2_percent": 1.6, "largest_clamped_film_e31f_C_per_m2": 0.32, "largest_harvesting_figure_GPa": 0.8, "e_C_per_m2": {"e15": -0.1, "e24": -0.07, "e31": -0.24, "e32": -0.18, "e33": 0.18}, "d_pC_per_N": {"d15": -8.7, "d24": -6.8, "d31": -5.0, "d32": -2.6, "d33": 5.6}, "elastic_constants_GPa": {"C11": 63.8, "C12": 38.7, "C13": 32.1, "C22": 63.6, "C23": 32.7, "C33": 76.1, "C44": 11.0, "C55": 11.0, "C66": 11.8}}, "ground_state": {"method": "r²SCAN+rVV10", "program": "dft", "energy_above_hull_meV_per_atom": 35, "magnetic_order": "none"}, "notes_on_the_results": {"notes": ["The longitudinal e is largest in size along c, at +0.18 C/m². Of that, −0.81 comes from the electrons with the atoms held, and +0.99 from the atoms' shifts, to which the vibration at 137 cm⁻¹ (42% Cd, 36% Te and 18% Se, by kinetic energy) gives +0.74.", "A plate's most nearly longitudinal thickness vibration has a coupling k² of up to 0.3%, with the plate's normal along c. Along it, the static permittivity with the cell held is 13.7, and the stiffness against stretching is 76 GPa. A shear thickness vibration's k² is up to 1.6%, with the normal along (x, y, z) = (0.52, 0.00, 0.85). Its motion is along (x, y, z) = (0.91, 0.00, −0.41), with an e of 0.18 C/m² in size and a stiffness at zero field of 16.5 GPa. The static permittivity along that normal is 13.6.", "In a film that its substrate holds in the plane, the transverse coefficient e₃₁,f, which is the charge on its faces for a stretch in the plane, is up to 0.32 C/m² in size, with the film's normal along c. With that normal, e₃₁,f is −0.32 C/m² for a stretch along (x, y, z) = (1.00, 0.00, 0.00), against −0.26 for one across that. Of the −0.32, +0.71 comes from the electrons with the atoms held, and −1.03 from the atoms' shifts. The harvesting figure e₃₁,f²/ε is up to 0.8 GPa, with the normal along c, where the film's relative permittivity is 13.7.", "In size, the largest longitudinal d is 5.6 pC/N, along c. The largest voltage coefficient g of a plate with electrodes on its faces, which is d over the free crystal's permittivity, both along its normal, is 45.1 mV m/N, along c. The largest shear coefficient of any cut is 10.1 pC/N in size, with the field along (x, y, z) = (0.51, 0.00, 0.86), and the shear in a plane that contains the field. The hydrostatic coefficient, which is the polarisation that an equal pressure on all sides gives, is 2.1 pC/N in size. For a field along the polar axis, in whichever sense gives the larger result, the least of the three principal strain coefficients is −5.0 pC/N.", "The electrons' and the atoms' parts largely cancel, so e and the figures that follow from it are rough.", "The lowest vibration at Γ, at 20 cm⁻¹, is too near zero to tell whether the crystal would distort."]}, "run_times": {"this_property": ["r²SCAN+rVV10 finite-difference Γ-point phonons with their ground state (12 atoms, 5×5×5 k-mesh): 5.2 min on 16 vCPUs (AMD EPYC).", "r²SCAN DFPT permittivity and Born charges with their ground state (12 atoms, 5×5×5 k-mesh, further k-points of its own for the field's response): 9.0 min on 4 vCPUs (Intel Xeon Platinum 8488C).", "r²SCAN+rVV10 single point with Berry-phase polarisation, 7 runs (12 atoms, 6×6×6 k-mesh): 94 s to 2.3 min each on 16 vCPUs (AMD EPYC), summing to 14 min.", "Together these used 5.8 vCPU-hours."]}}